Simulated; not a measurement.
{"formula": "Y8Cu2S", "space_group": "C2/m", "property": "Bader charges", "method": {"name": "r²SCAN, with Bader's analysis of the density", "program": "our DFT code", "known_error": "In our tests on over 100 crystals, our DFT code's and VASP's mean charges of an element differed by 0.01 e in the median, and by about 0.3 e at most, in perchlorates, where our DFT code's match a calculation with all the electrons."}, "notes": ["Sites are numbered by element in the order of the structure's list, and are given only where an element's atoms differ by 0.05 e or more.", "A Bader charge is not an oxidation state: in a salt it's usually smaller, and in an alloy it also counts how the atoms share the space.", "Our own script averages the atoms' charges, and gives any maximum of the density on a bond between two like atoms of a non-metal or metalloid to those atoms.", "Electrons between the atoms, as in an electride, count as an atom's unless the density has a maximum there.", "The remaining notes are on the crystal's structure and ground state.", "r²SCAN can give a metal moments that are too large, or that the real one lacks, and can choose the wrong order."], "caution": "The crystal's structure or ground state is in some doubt; see the notes after the results.", "structure": {"cell": {"a": 18.03, "b": 3.738, "c": 9.019, "beta": 95.76}, "sites": [["Y", "4i", 0.0954, 0, 0.5497], ["Y", "4i", 0.1544, 0, 0.9858], ["Y", "4i", 0.2828, 0, 0.6705], ["Y", "4i", 0.4829, 0, 0.781], ["Cu", "4i", 0.3276, 0, 0.2464], ["S", "2a", 0, 0, 0]], "relaxed_in": "r²SCAN", "starting_structure": "a calculated one from the Alexandria database"}, "values": {"mean_charges_e": {"Y": 0.8, "Cu": -2.33, "S": -1.77}, "charges_of_unlike_sites_e": {"Y1": 0.37, "Y2": 1.22, "Y3": 0.68, "Y4": 0.95}, "mean_basin_volumes_Å3": {"Y": 25.9, "Cu": 34.0, "S": 27.1}}, "ground_state": {"method": "r²SCAN", "program": "our DFT code", "energy_above_hull_meV_per_atom": 44, "magnetic_order": "antiferromagnetic", "kind_of_order_is_decided_in_this_method": false}, "notes_on_the_results": {"notes": ["The remaining notes are on the crystal's structure and ground state.", "The magnetic order is undecided, since the lowest states are too close to rank with confidence."]}, "run_times": {"this_property": ["Our DFT code, r²SCAN single point with Bader charges (22 atoms, 160 k-points, spin-polarised): 3.9 min on 16 vCPUs (AMD EPYC)."]}}